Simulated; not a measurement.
{"formula": "CaAgTi(PO4)3", "space_group": "R3c", "property": "electric field gradients and quadrupole couplings", "method": {"name": "r²SCAN", "program": "dft", "known_error": "In our tests on 74 crystals, none a known magnet or with a U, 83 quadrupole couplings lay typically 10% from the measured ones, but small ones can be far off, and in four salts with nearly degenerate d orbitals Fe's Mössbauer splittings were mostly 1.6 to 3 times too large."}, "notes": ["The gradients are for atoms at rest. Vzz is the tensor's principal value of largest size. A coupling is the size of eQVzz/h, for the isotope's tabulated quadrupole moment Q (Stone, IAEA, INDC(NDS)-0833, 2021). A site's number counts its element's sites in the structure's order.", "The gradients are those of the magnetic state, whose order, uneven filling of the orbitals or slight distortion can give a site a gradient or an asymmetry that the structure's symmetry forbids. Where it makes a site's atoms differ, the largest is given. An NQR line leaves out the hyperfine field of that order, which would split it.", "The remaining notes are on the crystal's structure and ground state.", "r²SCAN can choose the wrong magnetic order, or give one to a crystal that really has none."], "caution": "Some of these results are doubtful; see the notes after them.", "values": {"sites": {"Ag": {"Vzz_1e21_V_per_m2": 2.8, "asymmetry": 0.0}, "Ca": {"Vzz_1e21_V_per_m2": -4.68, "asymmetry": 0.0, "isotope": "43Ca", "quadrupole_coupling_size_MHz": 4.61, "highest_NQR_line_MHz": 0.989}, "Ti": {"Vzz_1e21_V_per_m2": -0.68, "asymmetry": 0.0, "Vzz_axis": "along c", "isotope": "49Ti", "quadrupole_coupling_size_MHz": 4.09, "highest_NQR_line_MHz": 0.876}, "P": {"Vzz_1e21_V_per_m2": 1.7, "asymmetry": 0.52}, "O1": {"Vzz_1e21_V_per_m2": 9.69, "asymmetry": 0.9, "isotope": "17O", "quadrupole_coupling_size_MHz": 6.0, "highest_NQR_line_MHz": 1.61}, "O2": {"Vzz_1e21_V_per_m2": 9.9, "asymmetry": 0.1, "isotope": "17O", "quadrupole_coupling_size_MHz": 6.13, "highest_NQR_line_MHz": 1.83}, "O3": {"Vzz_1e21_V_per_m2": 10.3, "asymmetry": 0.77, "isotope": "17O", "quadrupole_coupling_size_MHz": 6.35, "highest_NQR_line_MHz": 1.74}, "O4": {"Vzz_1e21_V_per_m2": 9.37, "asymmetry": 0.44, "isotope": "17O", "quadrupole_coupling_size_MHz": 5.8, "highest_NQR_line_MHz": 1.68}}}, "structure": {"cell": {"a": 8.716, "c": 21.679}, "sites": [["Ag", "6a", 0, 0, 0.0012], ["Ca", "6a", 0, 0, 0.1462], ["Ti", "6a", 0, 0, 0.2978], ["P", "18b", 0.008, 0.2993, 0.4007], ["O", "18b", 0.0005, 0.1854, 0.0665], ["O", "18b", 0.0138, 0.1918, 0.3444], ["O", "18b", 0.1281, 0.444, 0.1284], ["O", "18b", 0.1841, 0.4786, 0.3996]], "relaxed_in": "r²SCAN", "starting_structure": "a calculated one from the Materials Project"}, "ground_state": {"method": "r²SCAN", "program": "dft", "energy_above_hull_meV_per_atom": 100, "magnetic_order": "antiferromagnetic", "kind_of_order_is_decided_in_this_method": false}, "notes_on_the_results": {"notes": ["Where the asymmetry is near 1, Vzz's sign and axis say little.", "The remaining notes are on the crystal's structure and ground state.", "The magnetic order is undecided, since the states that were compared may fill their orbitals differently.", "Without a U, the gap in r²SCAN of a compound with moments on an open d shell can be several times too narrow."]}, "run_times": {"this_property": ["r²SCAN single point with electric field gradients (36 atoms, 96 k-points, spin-polarised): 2.9 min on 16 vCPUs (AMD EPYC)."]}}